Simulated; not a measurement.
{"formula": "CsAgAlF6", "space_group": "Pnma", "property": "phonon spectrum", "method": {"name": "harmonic phonons by finite displacements in r²SCAN", "program": "Our DFT code for the forces and phonopy 4.13 for the interpolation, with our own scripts for the force constants and sums", "known_error": "In our tests of r²SCAN, 11 of 136 crystals with a measured structure had an imaginary mode, and in 7 crystals whose lowest mode was at 20i to 73i cm⁻¹, VASP's lay within 9 cm⁻¹ of it."}, "notes": ["The force constants are from frozen waves at 8 distinct wavevectors, on a superlattice that is at least 14 Å across.", "The LO–TO splitting is from Born charges and ε∞ found by perturbation theory in our DFT code with PBEsol+U, on the crystal as relaxed in PBEsol+U, with a U of 5 eV on Ag, so the longitudinal modes and the highest frequency are less sure than the rest.", "The optical frequencies at Γ are without the shift of the longitudinal modes.", "The zone's boundary is listed only where a wave doubles the cell.", "The dispersion's lines are in the reciprocal axes of the conventional cell, and run from Γ up to the wave that doubles the primitive cell. A point with * is interpolated, which is least sure for the lowest branches, and can make a real mode imaginary. At ζ = 0 the longitudinal modes have their shift for that direction. Only the lowest and the highest modes are listed, and … stands for the rest.", "A negative frequency is an imaginary one.", "Wavevectors q are in the reciprocal axes of the conventional cell.", "The remaining notes are on the crystal's structure and ground state.", "r²SCAN can choose the wrong magnetic order, or give one to a crystal that really has none."], "caution": "Some of these results are doubtful; see the notes after them.", "values": {"has_imaginary_modes": true, "most_imaginary_frequency_cm-1": -43, "most_imaginary_at": "Γ", "highest_frequency_cm-1": 667, "optical_frequencies_at_gamma_cm-1": [-43, 37, 38, 42, 46, 48, 52, 56, 57, 63, 65, 67, 69, 72, 75, 84, 85, 86, 93, 94, 94, 99, 102, 105, 107, 110, 110, 111, 118, 121, 132, 133, 134, 139, 144, 146, 150, 156, 170, 170, 175, 191, 193, 200, 204, 206, 211, 219, 224, 232, 233, 257, 261, 262, 266, 268, 271, 289, 310, 310, 311, 313, 316, 323, 326, 338, 338, 340, 343, 346, 349, 353, 356, 360, 363, 371, 381, 383, 385, 391, 401, 402, 405, 409, 418, 426, 429, 475, 475, 527, 532, 549, 551, 552, 554, 578, 581, 582, 586, 593, 594, 601, 603, 614, 660], "highest_longitudinal_frequency_at_gamma_cm-1": 667, "frequencies_at_zone_boundary_cm-1": {"q = (1/2, 0, 0)": [-11, -11, 37, 37, 41, 41, 46, 46, 53, 53, 58, 58, 61, 61, 73, 73, 81, 81, 87, 87, 90, 90, 94, 94, 99, 99, 100, 100, 105, 105, 113, 113, 127, 127, 134, 134, 150, 150, 156, 156, 167, 167, 168, 168, 171, 171, 190, 190, 203, 203, 229, 229, 240, 240, 264, 264, 268, 268, 290, 290, 299, 299, 302, 302, 310, 310, 314, 314, 326, 326, 341, 341, 346, 346, 357, 357, 360, 360, 377, 377, 383, 383, 401, 401, 409, 409, 409, 409, 468, 468, 469, 469, 529, 529, 551, 551, 571, 571, 575, 575, 583, 583, 602, 602, 603, 603, 627, 627], "q = (0, 0, 1/2)": [-8, -8, 30, 30, 38, 38, 49, 49, 51, 51, 61, 61, 63, 63, 68, 68, 73, 73, 80, 80, 84, 84, 100, 100, 102, 102, 107, 107, 108, 108, 120, 120, 130, 130, 137, 137, 139, 139, 154, 154, 167, 167, 172, 172, 184, 184, 195, 195, 205, 205, 229, 229, 241, 241, 261, 261, 264, 264, 266, 266, 304, 304, 309, 309, 313, 313, 325, 325, 340, 340, 340, 340, 353, 353, 356, 356, 359, 359, 382, 382, 388, 388, 396, 396, 403, 403, 408, 408, 421, 421, 475, 475, 529, 529, 552, 552, 571, 571, 574, 574, 583, 583, 601, 601, 602, 602, 661, 661], "q = (1/2, 0, 1/2)": [17, 17, 37, 37, 39, 39, 46, 46, 56, 56, 60, 60, 66, 66, 69, 69, 83, 83, 84, 84, 95, 95, 96, 96, 97, 97, 99, 99, 110, 110, 113, 113, 126, 126, 132, 132, 149, 149, 153, 153, 168, 168, 169, 169, 171, 171, 203, 203, 206, 206, 226, 226, 229, 229, 263, 263, 266, 266, 290, 290, 298, 298, 306, 306, 313, 313, 313, 313, 326, 326, 339, 339, 345, 345, 357, 357, 365, 365, 366, 366, 383, 383, 405, 405, 408, 408, 420, 420, 466, 466, 472, 472, 530, 530, 550, 550, 552, 552, 580, 580, 584, 584, 594, 594, 602, 602, 643, 643], "q = (1/2, 1/2, 0)": [33, 33, 33, 33, 43, 43, 43, 43, 52, 52, 52, 52, 62, 62, 62, 62, 77, 77, 77, 77, 90, 90, 90, 90, 99, 99, 99, 99, 114, 114, 114, 114, 130, 130, 130, 130, 155, 155, 155, 155, 168, 168, 168, 168, 201, 201, 201, 201, 212, 212, 212, 212, 248, 248, 248, 248, 291, 291, 291, 291, 299, 299, 299, 299, 316, 316, 316, 316, 319, 319, 319, 319, 370, 370, 370, 370, 384, 384, 384, 384, 393, 393, 393, 393, 440, 440, 440, 440, 460, 460, 460, 460, 471, 471, 471, 471, 588, 588, 588, 588, 598, 598, 598, 598, 623, 623, 623, 623], "q = (0, 1/2, 0)": [34, 34, 36, 36, 40, 40, 46, 46, 56, 56, 57, 57, 62, 62, 66, 66, 67, 67, 78, 78, 79, 79, 85, 85, 87, 87, 98, 98, 110, 110, 122, 122, 132, 132, 132, 132, 148, 148, 166, 166, 166, 166, 179, 179, 196, 196, 202, 202, 209, 209, 215, 215, 246, 246, 257, 257, 274, 274, 291, 291, 293, 293, 314, 314, 314, 314, 320, 320, 323, 323, 344, 344, 358, 358, 369, 369, 377, 377, 385, 385, 390, 390, 408, 408, 423, 423, 438, 438, 451, 451, 451, 451, 475, 475, 486, 486, 569, 569, 571, 571, 602, 602, 619, 619, 621, 621, 636, 636], "q = (1/2, 1/2, 1/2)": [39, 39, 39, 39, 46, 46, 46, 46, 53, 53, 53, 53, 58, 58, 58, 58, 76, 76, 76, 76, 84, 84, 84, 84, 100, 100, 100, 100, 118, 118, 118, 118, 130, 130, 130, 130, 155, 155, 155, 155, 170, 170, 170, 170, 200, 200, 200, 200, 212, 212, 212, 212, 250, 250, 250, 250, 291, 291, 291, 291, 299, 299, 299, 299, 315, 315, 315, 315, 318, 318, 318, 318, 369, 369, 369, 369, 385, 385, 385, 385, 393, 393, 393, 393, 441, 441, 441, 441, 460, 460, 460, 460, 475, 475, 475, 475, 569, 569, 569, 569, 613, 613, 613, 613, 622, 622, 622, 622], "q = (0, 1/2, 1/2)": [42, 42, 43, 43, 45, 45, 48, 48, 49, 49, 58, 58, 58, 58, 64, 64, 69, 69, 75, 75, 83, 83, 87, 87, 93, 93, 100, 100, 107, 107, 117, 117, 127, 127, 140, 140, 145, 145, 165, 165, 166, 166, 180, 180, 196, 196, 208, 208, 210, 210, 228, 228, 244, 244, 250, 250, 264, 264, 291, 291, 294, 294, 314, 314, 315, 315, 320, 320, 326, 326, 343, 343, 367, 367, 372, 372, 374, 374, 385, 385, 391, 391, 399, 399, 419, 419, 440, 440, 448, 448, 461, 461, 468, 468, 475, 475, 587, 587, 588, 588, 594, 594, 607, 607, 626, 626, 632, 632]}, "dispersion_cm-1": {"(ζ, 0, 0)": {"ζ = 0": [-43, 0, 0, 0, 37, 39, 42, 46, 48, 52, 56, 59, 63, 65, 67, 69, 72, "…", 601, 603, 614, 640, 667], "ζ = 1/4*": [-36, 12, 20, 40, 41, 41, 44, 47, 51, 52, 56, 57, 60, 62, 70, "…", 601, 603, 618, 629, 650], "ζ = 1/2": [-11, -11, 37, 37, 41, 41, 46, 46, 53, 53, 58, 58, 61, 61, 73, 73, 81, 81, 87, 87, 90, 90, 94, 94, 99, 99, 100, 100, 105, 105, "…", 575, 575, 583, 583, 602, 602, 603, 603, 627, 627]}, "(0, ζ, 0)": {"ζ = 0": [-43, 0, 0, 0, 37, 39, 42, 46, 48, 52, 56, 57, 65, 67, 69, 70, 72, "…", 601, 603, 614, 625, 660], "ζ = 1/4*": [15, 16, 34, 36, 42, 44, 46, 52, 52, 54, 58, 60, 65, 65, 65, "…", 610, 617, 621, 630, 649], "ζ = 1/2": [34, 34, 36, 36, 40, 40, 46, 46, 56, 56, 57, 57, 62, 62, 66, 66, 67, 67, 78, 78, 79, 79, 85, 85, 87, 87, 98, 98, 110, 110, "…", 571, 571, 602, 602, 619, 619, 621, 621, 636, 636]}, "(0, 0, ζ)": {"ζ = 0": [-43, 0, 0, 0, 37, 39, 42, 46, 52, 52, 56, 57, 63, 65, 67, 69, 75, "…", 601, 603, 613, 659, 660], "ζ = 1/4*": [-31, 7, 16, 30, 38, 41, 42, 43, 50, 52, 55, 60, 62, 65, 68, "…", 601, 603, 610, 660, 661], "ζ = 1/2": [-8, -8, 30, 30, 38, 38, 49, 49, 51, 51, 61, 61, 63, 63, 68, 68, 73, 73, 80, 80, 84, 84, 100, 100, 102, 102, 107, 107, 108, 108, "…", 574, 574, 583, 583, 601, 601, 602, 602, 661, 661]}}, "density_of_states": {"bin_width_cm-1": 40, "percent_of_modes": [4, 14, 11, 8, 7, 5, 5, 8, 7, 8, 5, 4, 2, 2, 5, 5, 1], "percent_imaginary": 0.1}, "mean_frequency_cm-1": null, "zero_point_energy_meV_per_atom": null, "vibrational_entropy_J_per_K_mol_atoms": null, "isochoric_heat_capacity_J_per_K_mol_atoms": null}, "structure": {"cell": {"a": 7.346, "b": 7.231, "c": 10.349}, "sites": [["Cs", "4c", 0.0271, 0.25, 0.3701], ["Ag", "4c", 0.2062, 0.25, 0.7453], ["Al", "4a", 0, 0, 0], ["F", "4c", 0.0457, 0.25, 0.0034], ["F", "4c", 0.4526, 0.25, 0.8384], ["F", "8d", 0.1237, 0.516, 0.8501], ["F", "8d", 0.2083, 0.5376, 0.0872]], "relaxed_in": "r²SCAN", "starting_structure": "a measured one from the Crystallography Open Database"}, "ground_state": {"method": "r²SCAN", "program": "our DFT code", "energy_above_hull_meV_per_atom": 0, "magnetic_order": "antiferromagnetic"}, "notes_on_the_results": {"notes": ["There are imaginary modes at 3 of the 8 wavevectors that were calculated. The lowest calculated mode is 43i cm⁻¹ at Γ. It has 77% of its kinetic energy on F and 20% on Al, and moves the atoms mostly along b. So the crystal would distort at 0 K, unless zero-point motion prevents it. Heat can make such a structure stable, which harmonic phonons can't show.", "The sums over the modes don't count as values, since they need every mode to be real. With every imaginary mode, which is 0.1% of all, taken as a real one of the same size, the sums over the zone give a mean frequency of 268 cm⁻¹, a zero-point energy of 49.8 meV per atom, and at 298 K an entropy of 28.1 and a heat capacity of 21.0 J/(K·mol of atoms).", "The forces are those of its calculated antiferromagnetic order at 0 K.", "The remaining notes are on the crystal's structure and ground state.", "Without a U, the gap in r²SCAN of a compound with moments on an open d shell can be several times too narrow."]}, "run_times": {"this_property": ["Our DFT code, r²SCAN single point, 140 runs (spin-polarised): from 68 s (36 atoms, 128 k-points) to 12 min (72 atoms, 64 k-points) on 16 vCPUs, summing to 13 h.", "Our DFT code, PBEsol+U single point, 2 runs (36 atoms, 24 k-points, spin-polarised): 64 to 87 s each on 4 vCPUs (Intel Xeon).", "Our DFT code, PBEsol+U single point (36 atoms, 72 k-points, spin-polarised): 70 s on 16 vCPUs (Intel Xeon).", "Our DFT code, PBEsol+U search for the lowest filling of the orbitals (36 atoms, 4 k-points, spin-polarised, light settings): 52 s on 4 vCPUs (Intel Xeon).", "Our DFT code, PBEsol+U relaxation (36 atoms, 24 k-points, spin-polarised, 5 steps): 30 s on 16 vCPUs (Intel Xeon).", "Our DFT code, PBEsol+U single point with band energies, 2 runs (36 atoms, 72 k-points, spin-polarised): 20 s (bands at 4 k-points) and 58 s (bands at 44 k-points) on 16 vCPUs.", "Our DFT code, PBEsol+U DFPT permittivity and Born charges with their ground state (36 atoms, 36 k-points, further k-points of its own for the field's response, spin-polarised): 2.6 min on 16 vCPUs (Intel Xeon).", "phonopy, phonon spectrum and thermal properties from given force constants (36 atoms): 8 s on 4 vCPUs (AMD EPYC).", "phonopy, phonon density of states from given force constants (36 atoms): 3 s on 4 vCPUs (AMD EPYC).", "phonopy, phonon dispersion from given force constants (36 atoms): 2 s on 4 vCPUs (AMD EPYC).", "Together these used 216 vCPU-hours."]}}